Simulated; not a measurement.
{"formula": "Ac2FeCrO6", "space_group": "P4/mmm", "property": "Bader charges", "method": {"name": "r²SCAN+U (U = 2.5 eV on Fe and 1 eV on Cr), with Bader's analysis of the density", "program": "our DFT code", "known_error": "In our tests on over 100 crystals, our DFT code's and VASP's mean charges of an element differed by 0.01 e in the median, and by about 0.3 e at most, in perchlorates, where our DFT code's match a calculation with all the electrons."}, "notes": ["A Bader charge is not an oxidation state: in a salt it's usually smaller, and in an alloy it also counts how the atoms share the space.", "Our own script averages the atoms' charges, and gives any maximum of the density on a bond between two like atoms of a non-metal or metalloid to those atoms.", "The values leave out spin–orbit coupling.", "The remaining notes are on the crystal's structure and ground state.", "In our tests on oxides, the gap in r²SCAN with a U missed measured ones by 0.5 eV on average, and was about as often too wide as too narrow.", "r²SCAN+U can choose the wrong magnetic order, or give one to a crystal that really has none."], "caution": "The crystal's structure or ground state is in some doubt; see the notes after the results.", "values": {"mean_charges_e": {"Fe": 1.9, "Cr": 1.85, "Ac": 2.28, "O": -1.38}, "mean_basin_volumes_Å3": {"Fe": 7.0, "Cr": 7.2, "Ac": 19.9, "O": 11.7}}, "structure": {"cell": {"a": 5.606, "c": 3.955}, "sites": [["Fe", "1a", 0, 0, 0], ["Cr", "1c", 0.5, 0.5, 0], ["Ac", "2e", 0, 0.5, 0.5], ["O", "1b", 0, 0, 0.5], ["O", "1d", 0.5, 0.5, 0.5], ["O", "4j", 0.2518, 0.2518, 0]], "relaxed_in": "r²SCAN+U (U = 2.5 eV on Fe and 1 eV on Cr)", "starting_structure": "a calculated one from the Alexandria database"}, "ground_state": {"method": "r²SCAN+U", "program": "our DFT code", "energy_above_hull_meV_per_atom": 13, "magnetic_order": "antiferromagnetic"}, "notes_on_the_results": {"notes": ["The remaining notes are on the crystal's structure and ground state.", "In its magnetic order, a distortion shifts atoms by up to 0.01 Å, which is averaged out in the structure that is given."]}, "run_times": {"this_property": ["Our DFT code, r²SCAN+U single point with Bader charges (20 atoms, 180 k-points, spin-polarised): 84 s on 16 vCPUs (Intel Xeon)."]}}